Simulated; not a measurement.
{"material": "Ca₅Sb₃ on GaN(000-1)", "family": "contacts to nitride semiconductors", "design": {"semiconductor": "GaN", "face": "(000-1)", "contact": "Ca5Sb3"}, "name": "Ca₅Sb₃ on GaN(000-1)", "semiconductor": "GaN", "semiconductor_face": "(000-1)", "contact": "Ca5Sb3", "contact_structure": "relaxed from COD 4002403", "contact_space_group": "P6_3/mcm", "spin": "none, so any magnetic order is left out", "terminating_element": null, "segregated_element": null, "method": "Periodic cells of alternating semiconductor and contact, each with two interfaces and its own orientation of the contact, which takes the strain. The learned potential PET-MAD chose each cell's endings and arrangement. Our DFT code then relaxed all but the semiconductor's middle in r²SCAN (PAW, 480 eV). A barrier joins r²SCAN's Fermi level to the bulk's HSE06 band edges through the electrostatic potential in that middle, with spin–orbit coupling in the valence edge. It is the named face's, and the interface energy is the mean of that face's and the opposite one's. The interface energy is against the bulk semiconductor and the strained contact, whose strain energy is the learned potential's, at the chemical potentials given, which are in the middle of any range that is left free, and against the pure element for any added atoms. That with no reservoir has each cell at the potentials that favour it least, of those that the two crystals allow. A relaxation has settled once its forces are under 0.12 eV/Å and the next step promises under 0.03 eV, or once they are under 0.35 eV/Å and two steps have gained under 0.03 eV.", "check_against_measurements": {"summary": "This method failed its comparison with measurements on such contacts. Against published electron barriers of 13 contacts on GaN and AlN, it was 1.16 eV off (root mean square), though studies of n-type and p-type layers differ by more than that among themselves. Within one study, the difference between two contacts was 1.00 eV off, which is worse than the 0.42 eV of predicting none. AlGaN₂, BN, most compounds and interface energies are unchecked. That comparison came before the search was made to favour stoichiometric faces, and a rerun of most of its cases was still worse than predicting none. The calculated gaps of GaN and AlN are 3.15 and 5.61 eV, against a measured 3.43 (Liu et al., MRS Proceedings) and 6.02 (Physical Review B 82, 075208, 2010). So these values are this method's, and aren't known to be a real contact's.", "properties": {}}, "notes": ["with one cell, the barrier is that of the arrangement found, and another search could give a different one", "on this polar face the barrier is rough, as the potential's slope in the semiconductor's middle is followed in a straight line to the face", "every interface is clean and at 0 K; the search lets the outer 3 to 4 Å of each crystal mix, which for a reactive metal can take up most or all of the contact, as that may be only 11 Å thick", "the search is short and can miss the lowest arrangement, and the barriers have no image lowering or band bending", "the k-mesh is shifted to leave out the zone's centre, so states at a band's very edge aren't sampled; a negative barrier means that the Fermi level lies in the band, and its size is rough", "VASP supplied the band edges' small steps from the k-mesh to the true extrema, and the spin–orbit shift", "in choosing the cells, any more or less N than a stoichiometric face has was priced at whichever end of the semiconductor's range of chemical potentials favours it least", "the search could add or remove outer atoms, so the element that meets the contact needn't be the one that usually ends this face"], "electron_barrier_eV": 0.45, "hole_barrier_eV": 2.7, "hse06_band_gap_eV": 3.15, "interface_energy_J_per_m2": 1.08, "interface_energy_with_no_reservoir_J_per_m2": 1.53, "values_are": "means over the cells", "cells_without_a_result": 0, "barrier_standard_error_eV": 0.27, "barrier_standard_error_is": "from the 0.27 eV by which such a contact's cells usually scatter", "chemical_potentials_against_the_elements_eV": {"Ga": -0.65, "N": -0.65, "Ca": -0.94, "Sb": -1.56}, "cells": [{"contact_face": "(0001)", "contact_strains_percent": [-6.9, -6.9], "area_angstrom2": 61.6, "formula": "Ca18Ga62N63Sb9", "electron_barrier_eV": 0.45, "hole_barrier_eV": 2.7, "interface_energy_J_per_m2": 1.08, "rough_electron_barrier_at_the_opposite_face_eV": 1.19, "depth_of_the_deepest_atom_whose_bonding_differs_from_the_bulks_angstrom": 5.5, "k_mesh": [4, 4, 1], "largest_force_eV_per_angstrom": 0.018, "relaxation_settled": true, "thickest_mixed_layer_angstrom": 0.0, "contact_atoms": 27, "contact_atoms_over_3.6_angstrom_from_the_semiconductors": 18, "structure_from_the_learned_potential": {"lattice_angstrom": [[6.377, 5.523, 0.0], [-7.971, 2.761, 0.0], [1.856, 0.167, 37.322]], "species": ["Ca", "Sb", "Sb", "Sb", "Ca", "Ca", "Ca", "Ca", "N", "N", "N", "N", "Ga", "Ga", "Ga", "N", "N", "Ga", "Ga", "N", "Ga", "Ga", "Ga", "Ga", "N", "N", "N", "N", "N", "N", "Ga", "N", "Ga", "Ga", "Ga", "Ga", "Ga", "Ga", "Ga", "Ga", "Ga", "Ga", "N", "N", "N", "N", "N", "N", "N", "Ga", "Ga", "Ga", "Ga", "Ga", "Ga", "Ga", "N", "N", "N", "N", "N", "N", "N", "Ga", "Ga", "Ga", "Ga", "Ga", "Ga", "Ga", "N", "N", "N", "N", "N", "N", "N", "Ga", "Ga", "Ga", "Ga", "Ga", "Ga", "Ga", "N", "N", "N", "N", "N", "N", "N", "Ga", "Ga", "Ga", "Ga", "Ga", "Ga", "Ga", "N", "N", "N", "N", "N", "N", "N", "Ga", "Ga", "Ga", "Ga", "Ga", "Ga", "Ga", "N", "N", "N", "N", "N", "N", "N", "Ga", "Ga", "Ga", "Ga", "Ga", "Ga", "Ga", "N", "N", "N", "N", "N", "N", "N", "Ca", "Ca", "Ca", "Ca", "Ca", "Sb", "Sb", "Sb", "Ca", "Ca", "Ca", "Ca", "Sb", "Sb", "Sb", "Ca", "Ca", "Ca", "Ca"], "cartesian_positions_angstrom": [[2.681, 4.219, -15.732], [-5.66, 4.106, -15.24], [-0.195, 5.004, -14.765], [-2.197, 0.962, -14.365], [-3.098, 3.95, -13.641], [-1.297, 7.498, -13.38], [0.365, 2.466, -13.07], [2.567, 5.292, -11.829], [-2.342, 6.18, -11.557], [-7.146, 3.402, -11.379], [-3.868, 3.359, -11.486], [-0.682, 3.368, -10.897], [-0.733, 5.228, -11.174], [-5.482, 2.543, -10.737], [-3.81, 5.154, -10.746], [0.786, 6.126, -10.638], [2.476, 3.31, -10.706], [-2.256, 7.918, -10.577], [-2.309, 2.441, -11.015], [-2.271, 0.718, -10.413], [0.905, 2.306, -10.347], [1.047, 6.129, -8.644], [2.69, 3.482, -8.672], [-2.158, 0.697, -8.478], [-5.38, 2.536, -8.776], [-3.674, 5.098, -8.794], [-2.166, 7.817, -8.654], [1.017, 2.41, -8.352], [-2.086, 2.505, -7.602], [-0.427, 5.318, -7.632], [-3.956, 3.429, -7.825], [2.69, 5.251, -7.757], [-7.004, 3.179, -7.846], [-2.329, 6.074, -7.806], [-0.535, 3.469, -8.091], [-4.747, 2.861, -5.561], [-3.131, 5.575, -5.555], [-1.717, 2.66, -5.569], [-0.057, 5.532, -5.621], [0.084, 0.014, -5.564], [1.579, 2.764, -5.232], [3.078, 5.48, -5.694], [-6.338, 3.718, -4.796], [3.173, 3.692, -4.918], [-3.135, 3.725, -4.818], [-1.54, 6.483, -4.823], [-1.644, 0.83, -4.972], [-0.063, 3.646, -5.0], [1.553, 6.459, -4.98], [-6.377, 3.682, -2.917], [3.188, 3.682, -2.917], [-3.188, 3.682, -2.917], [-1.594, 6.443, -2.917], [-1.594, 0.92, -2.917], [0.0, 3.682, -2.917], [1.594, 6.443, -2.917], [-4.783, 2.761, -2.277], [-3.188, 5.522, -2.277], [-1.594, 2.761, -2.277], [0.0, 5.522, -2.277], [0.0, 0.0, -2.277], [1.594, 2.761, -2.277], [3.188, 5.522, -2.277], [-4.783, 2.761, -0.32], [-3.188, 5.522, -0.32], [-1.594, 2.761, -0.32], [0.0, 5.522, -0.32], [0.0, 0.0, -0.32], [1.594, 2.761, -0.32], [3.188, 5.522, -0.32], [-6.377, 3.682, 0.32], [3.188, 3.682, 0.32], [-3.188, 3.682, 0.32], [-1.594, 6.443, 0.32], [-1.594, 0.92, 0.32], [0.0, 3.682, 0.32], [1.594, 6.443, 0.32], [-6.377, 3.682, 2.277], [3.188, 3.682, 2.277], [-3.188, 3.682, 2.277], [-1.594, 6.443, 2.277], [-1.594, 0.92, 2.277], [0.0, 3.682, 2.277], [1.594, 6.443, 2.277], [-4.783, 2.761, 2.917], [-3.188, 5.522, 2.917], [-1.594, 2.761, 2.917], [0.0, 5.522, 2.917], [0.0, 0.0, 2.917], [1.594, 2.761, 2.917], [3.188, 5.522, 2.917], [-4.781, 2.766, 4.868], [-3.181, 5.525, 4.865], [-1.593, 2.762, 4.869], [-0.001, 5.532, 4.866], [-0.003, -0.002, 4.864], [1.595, 2.764, 4.868], [3.187, 5.526, 4.867], [-6.384, 3.678, 5.502], [3.196, 3.682, 5.501], [-3.186, 3.688, 5.511], [-1.594, 6.446, 5.529], [-1.594, 0.917, 5.512], [-0.001, 3.692, 5.501], [1.592, 6.448, 5.511], [3.207, 3.684, 7.442], [-0.005, 3.701, 7.442], [-6.391, 3.669, 7.444], [-1.598, 0.904, 7.459], [-3.177, 3.692, 7.459], [1.589, 6.46, 7.458], [-1.594, 6.451, 7.484], [-1.582, 2.748, 8.072], [1.597, 2.762, 8.028], [3.168, 5.518, 8.092], [-4.78, 2.787, 8.085], [-3.18, 5.529, 8.142], [-0.002, 5.536, 8.131], [-1.6, 8.282, 8.153], [-1.54, 2.694, 9.996], [1.603, 2.764, 9.924], [3.114, 5.507, 10.032], [-4.761, 2.848, 10.019], [-3.211, 5.499, 10.094], [0.068, 5.544, 10.075], [6.336, 5.561, 10.114], [-3.096, 3.649, 10.741], [0.038, 3.659, 10.702], [-1.68, 0.869, 10.766], [1.587, 6.558, 10.752], [3.153, 3.665, 10.757], [-6.376, 3.724, 10.759], [-1.596, 6.454, 10.96], [-1.411, 4.473, 12.322], [-3.172, 1.855, 12.415], [0.011, 7.594, 12.493], [1.566, 2.708, 12.604], [4.483, 4.476, 12.591], [-3.836, 4.453, 14.435], [1.344, 5.336, 14.268], [-0.597, 1.251, 14.431], [-1.076, 4.18, 15.658], [-3.664, 1.644, 16.31], [1.97, 2.774, 16.398], [-2.05, 8.416, 17.275], [-0.864, 3.042, 18.465], [3.363, 4.679, 18.644], [-5.668, 2.747, 18.472], [0.526, 5.511, 19.666], [-3.383, 4.688, 18.84], [-2.896, 1.786, 20.635], [1.422, 2.16, 20.597]]}, "structure_relaxed_in_r2scan": {"lattice_angstrom": [[6.377, 5.523, 0.0], [-7.971, 2.761, 0.0], [1.703, 0.129, 37.368]], "species": ["Ca", "Sb", "Sb", "Sb", "Ca", "Ca", "Ca", "Ca", "N", "N", "N", "N", "Ga", "Ga", "Ga", "N", "N", "Ga", "Ga", "N", "Ga", "Ga", "Ga", "Ga", "N", "N", "N", "N", "N", "N", "Ga", "N", "Ga", "Ga", "Ga", "Ga", "Ga", "Ga", "Ga", "Ga", "Ga", "Ga", "N", "N", "N", "N", "N", "N", "N", "Ga", "Ga", "Ga", "Ga", "Ga", "Ga", "Ga", "N", "N", "N", "N", "N", "N", "N", "Ga", "Ga", "Ga", "Ga", "Ga", "Ga", "Ga", "N", "N", "N", "N", "N", "N", "N", "Ga", "Ga", "Ga", "Ga", "Ga", "Ga", "Ga", "N", "N", "N", "N", "N", "N", "N", "Ga", "Ga", "Ga", "Ga", "Ga", "Ga", "Ga", "N", "N", "N", "N", "N", "N", "N", "Ga", "Ga", "Ga", "Ga", "Ga", "Ga", "Ga", "N", "N", "N", "N", "N", "N", "N", "Ga", "Ga", "Ga", "Ga", "Ga", "Ga", "Ga", "N", "N", "N", "N", "N", "N", "N", "Ca", "Ca", "Ca", "Ca", "Ca", "Sb", "Sb", "Sb", "Ca", "Ca", "Ca", "Ca", "Sb", "Sb", "Sb", "Ca", "Ca", "Ca", "Ca"], "cartesian_positions_angstrom": [[2.754, 4.22, -15.697], [-5.576, 4.098, -15.243], [-0.142, 5.007, -14.877], [-2.133, 0.982, -14.392], [-3.012, 4.047, -13.557], [-1.239, 7.478, -13.374], [0.409, 2.472, -13.09], [2.537, 5.291, -11.84], [-2.371, 6.13, -11.628], [-7.173, 3.384, -11.412], [-3.902, 3.316, -11.512], [-0.7, 3.327, -11.072], [-0.772, 5.199, -11.138], [-5.521, 2.522, -10.729], [-3.852, 5.114, -10.763], [0.75, 6.093, -10.642], [2.443, 3.291, -10.74], [-2.288, 7.886, -10.617], [-2.338, 2.417, -11.015], [-2.305, 0.692, -10.427], [0.86, 2.298, -10.367], [1.04, 6.117, -8.634], [2.685, 3.462, -8.696], [-2.155, 0.666, -8.482], [-5.412, 2.526, -8.784], [-3.682, 5.071, -8.822], [-2.176, 7.772, -8.71], [0.996, 2.403, -8.394], [-2.084, 2.474, -7.604], [-0.426, 5.305, -7.614], [-3.983, 3.411, -7.826], [2.679, 5.231, -7.759], [-7.046, 3.153, -7.862], [-2.351, 6.059, -7.808], [-0.522, 3.452, -7.997], [-4.742, 2.875, -5.577], [-3.123, 5.586, -5.562], [-1.739, 2.651, -5.56], [-0.063, 5.541, -5.608], [0.077, 0.013, -5.583], [1.581, 2.752, -5.23], [3.071, 5.475, -5.687], [-6.342, 3.71, -4.787], [3.169, 3.692, -4.899], [-3.133, 3.736, -4.803], [-1.538, 6.49, -4.803], [-1.648, 0.832, -4.944], [-0.063, 3.646, -4.985], [1.556, 6.46, -4.959], [-6.377, 3.682, -2.917], [3.188, 3.682, -2.917], [-3.188, 3.682, -2.917], [-1.594, 6.443, -2.917], [-1.594, 0.92, -2.917], [0.0, 3.682, -2.917], [1.594, 6.443, -2.917], [-4.783, 2.761, -2.277], [-3.188, 5.522, -2.277], [-1.594, 2.761, -2.277], [0.0, 5.522, -2.277], [0.0, 0.0, -2.277], [1.594, 2.761, -2.277], [3.188, 5.522, -2.277], [-4.783, 2.761, -0.32], [-3.188, 5.522, -0.32], [-1.594, 2.761, -0.32], [0.0, 5.522, -0.32], [0.0, 0.0, -0.32], [1.594, 2.761, -0.32], [3.188, 5.522, -0.32], [-6.377, 3.682, 0.32], [3.188, 3.682, 0.32], [-3.188, 3.682, 0.32], [-1.594, 6.443, 0.32], [-1.594, 0.92, 0.32], [0.0, 3.682, 0.32], [1.594, 6.443, 0.32], [-6.377, 3.682, 2.277], [3.188, 3.682, 2.277], [-3.188, 3.682, 2.277], [-1.594, 6.443, 2.277], [-1.594, 0.92, 2.277], [0.0, 3.682, 2.277], [1.594, 6.443, 2.277], [-4.783, 2.761, 2.917], [-3.188, 5.522, 2.917], [-1.594, 2.761, 2.917], [0.0, 5.522, 2.917], [0.0, 0.0, 2.917], [1.594, 2.761, 2.917], [3.188, 5.522, 2.917], [-4.782, 2.763, 4.867], [-3.182, 5.522, 4.865], [-1.593, 2.759, 4.869], [-0.002, 5.528, 4.866], [-0.004, -0.006, 4.864], [1.594, 2.76, 4.868], [3.186, 5.522, 4.866], [-6.384, 3.676, 5.502], [3.196, 3.679, 5.501], [-3.185, 3.685, 5.51], [-1.594, 6.443, 5.527], [-1.594, 0.914, 5.51], [0.0, 3.69, 5.502], [1.592, 6.446, 5.51], [3.206, 3.68, 7.445], [-0.003, 3.697, 7.447], [-6.39, 3.665, 7.447], [-1.599, 0.899, 7.461], [-3.177, 3.687, 7.462], [1.588, 6.456, 7.461], [-1.594, 6.446, 7.485], [-1.58, 2.743, 8.065], [1.598, 2.758, 8.028], [3.167, 5.514, 8.086], [-4.78, 2.783, 8.081], [-3.18, 5.524, 8.137], [-0.001, 5.533, 8.13], [-1.6, 8.278, 8.146], [-1.542, 2.686, 10.0], [1.601, 2.756, 9.932], [3.113, 5.5, 10.037], [-4.764, 2.838, 10.028], [-3.211, 5.49, 10.1], [0.065, 5.543, 10.087], [6.338, 5.552, 10.12], [-3.093, 3.64, 10.733], [0.039, 3.657, 10.699], [-1.681, 0.86, 10.759], [1.586, 6.551, 10.754], [3.154, 3.658, 10.754], [-6.379, 3.717, 10.759], [-1.595, 6.449, 10.952], [-1.404, 4.463, 12.334], [-3.182, 1.848, 12.429], [-0.005, 7.62, 12.544], [1.57, 2.714, 12.615], [4.484, 4.462, 12.595], [-3.874, 4.42, 14.378], [1.336, 5.327, 14.271], [-0.611, 1.294, 14.398], [-1.111, 4.193, 15.666], [-3.672, 1.644, 16.325], [2.021, 2.785, 16.431], [-2.033, 8.442, 17.256], [-0.867, 3.061, 18.456], [3.418, 4.682, 18.642], [-5.649, 2.802, 18.421], [0.567, 5.546, 19.595], [-3.369, 4.682, 18.974], [-2.842, 1.77, 20.733], [1.353, 2.139, 20.641]]}}], "notes_on_the_results": {"notes": ["the search could add or remove atoms at the chemical potentials given, as if from a reservoir, and the interface energy includes what that gained; had the two crystals been their only source, with pure elements left over, the same cells would give 1.53 J/m², or less if those elements reacted in turn"]}, "run_times": ["structure search with the learned potential PET-MAD (152 atoms): 1,062 s on 16 vCPUs (AMD EPYC).", "r²SCAN relaxation in our DFT code (152 atoms): 447 s on 16 vCPUs (Intel Xeon).", "r²SCAN single point in our DFT code (152 atoms): 1,264 s on 16 vCPUs (Intel Xeon)."]}